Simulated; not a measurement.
{"formula": "Cd4ZnTe5", "space_group": "R3m", "property": "Seebeck coefficient against doping and temperature", "of": {"carriers": "electrons"}, "method": {"name": "Boltzmann equation at a constant relaxation time, on r²SCAN's bands with spin–orbit coupling and without rVV10", "program": "The DFT code and BoltzTraP2 26.3.1", "known_error": "In our tests on 18 doped crystals with gaps under 1 eV in r²SCAN, it missed 76 measured coefficients by 24 μV/K in the median, and nine in ten by under 100. Our checks add no k-points between the lines that a note describes, so a value can occasionally be off by several times what they show, above all where many bands cross near an edge, as in a supercell."}, "notes": ["Each mass is that of one parabolic band with as many electrons and the same conductivity or Seebeck coefficient.", "The values without an axis are for grains of all orientations side by side.", "While one sign of carrier conducts, the coefficient depends on how the relaxation time changes with energy, and not on its length. The second set of values has scattering in proportion to the density of states, which in doped crystals missed measurements by more, nearly always falling short, and sometimes had the wrong sign.", "The highest power factor is sought among the dopings of 10¹⁷ to 10²¹ per cm³ that give the coefficient the carriers' own sign, and leave the Fermi level within 0.5 eV of the gap.", "Doping only moves the Fermi level in the static crystal's bands, which is crude at 10²¹ per cm³. Phonon drag and polarons are left out, and whether the crystal can be so doped or so heated isn't calculated.", "The remaining notes are on the crystal's structure and ground state.", "Without spin–orbit coupling, a narrow gap in r²SCAN+rVV10 of a compound of Sb, Te, Hg or Tl can be too wide as well as too narrow.", "With spin–orbit coupling a gap in r²SCAN+rVV10 is usually too narrow, so it needn't be nearer the real one than the gap without."], "caution": "Some of these results are doubtful; see the notes after them.", "structure": {"cell": {"a": 4.543, "c": 55.94}, "sites": [["Cd", "3a", 0, 0, 0], ["Cd", "3a", 0, 0, 0.1969], ["Cd", "3a", 0, 0, 0.4015], ["Cd", "3a", 0, 0, 0.5985], ["Zn", "3a", 0, 0, 0.7997], ["Te", "3a", 0, 0, 0.1465], ["Te", "3a", 0, 0, 0.3512], ["Te", "3a", 0, 0, 0.5482], ["Te", "3a", 0, 0, 0.7526], ["Te", "3a", 0, 0, 0.9497]], "relaxed_in": "r²SCAN+rVV10", "starting_structure": "a calculated one from the Alexandria database"}, "values": {"net_doping_per_cm3": [1e+18, 1e+19, 1e+20, 1e+21], "seebeck_coefficient_microvolt_per_K": {"300 K": [-204, -68, -18, null], "600 K": [-295, -128, -39, null], "900 K": [-354, -176, -61, null]}, "seebeck_coefficient_with_scattering_by_density_of_states_microvolt_per_K": {"300 K": [-153, -30, -8, null], "600 K": [-233, -68, -9, null], "900 K": [-284, -105, -10, null]}, "seebeck_coefficient_by_axis_microvolt_per_K": {"a": {"300 K": [-205, -70, -21, null], "600 K": [-299, -133, -44, null], "900 K": [-362, -184, -68, null]}, "c": {"300 K": [-201, -62, 2, null], "600 K": [-285, -112, -3, null], "900 K": [-333, -148, -19, null]}}, "conductivity_over_relaxation_time_1e18_per_ohm_m_s": {"300 K": [0.26, 2.1, 11, null], "600 K": [0.23, 2.0, 11, null], "900 K": [0.2, 1.8, 11, null]}, "conductivity_over_relaxation_time_by_axis_1e18_per_ohm_m_s": {"a": {"300 K": [0.27, 2.3, 15, null], "600 K": [0.24, 2.2, 14, null], "900 K": [0.22, 2.0, 14, null]}, "c": {"300 K": [0.23, 1.8, 4.3, null], "600 K": [0.19, 1.6, 4.3, null], "900 K": [0.16, 1.3, 4.3, null]}}, "undoped_seebeck_coefficient_microvolt_per_K": {"600 K": -552, "900 K": -367}, "undoped_seebeck_coefficient_with_scattering_by_density_of_states_microvolt_per_K": {"600 K": -781, "900 K": -521}, "undoped_seebeck_coefficient_by_axis_microvolt_per_K": {"a": {"600 K": -519, "900 K": -359}, "c": {"600 K": -640, "900 K": -391}}, "undoped_conductivity_over_relaxation_time_1e18_per_ohm_m_s": {"600 K": 0.00034, "900 K": 0.013}, "undoped_conductivity_over_relaxation_time_by_axis_1e18_per_ohm_m_s": {"a": {"600 K": 0.00038, "900 K": 0.014}, "c": {"600 K": 0.00027, "900 K": 0.0097}}, "undoped_carriers_of_each_sign_per_cm3": {"600 K": 1200000000000000.0, "900 K": 5.3e+16}, "fermi_level_above_the_conduction_band_bottom_eV": {"300 K": [0.02, 0.15, 0.48, null], "600 K": [-0.04, 0.13, 0.48, null], "900 K": [-0.12, 0.09, 0.46, null]}, "conductivity_mass_in_electron_masses": {"300 K": [0.11, 0.13, 0.25, null], "600 K": [0.12, 0.14, 0.26, null], "900 K": [0.14, 0.16, 0.26, null]}, "seebeck_mass_in_electron_masses": {"300 K": [0.099, 0.11, 0.13, null], "600 K": [0.11, 0.11, 0.14, null], "900 K": [0.11, 0.12, 0.15, null]}, "highest_power_factor_over_relaxation_time_1e10_W_per_m_K2_s": {"300 K": 1.2, "600 K": 3.2, "900 K": 5.7}, "doping_at_that_power_factor_per_cm3": {"300 K": 3e+18, "600 K": 9e+18, "900 K": 2e+19}, "seebeck_coefficient_at_that_power_factor_microvolt_per_K": {"300 K": -134, "600 K": -137, "900 K": -141}, "gap_of_these_bands_eV": 0.92}, "ground_state": {"method": "r²SCAN+rVV10", "program": "dft", "energy_above_hull_meV_per_atom": 14, "magnetic_order": "none"}, "notes_on_the_results": {"notes": ["The bands have a gap of 0.92 eV, against a gap of 1.19 eV without spin–orbit coupling.", "The sums count the calculated bands' states within 1.2 eV of the band edges, with BoltzTraP2's limit on the Fermi function's argument (fd._FD_XMAX) set to 60. For the second set, our script finds the mean squared velocity at each energy in bins of 0.005 meV, on up to eight randomly shifted k-meshes.", "BoltzTraP2 interpolated the bands from 211 k-points that symmetry leaves distinct, and misses further points near the edges by about 2 meV. The crystal's lattice planes lie up to 18.6 Å apart, so each k-point near a band edge was put on a line of 16 across the zone, at right angles to those planes. As a check, the sums were repeated with lines of half as many, and with a Fourier series that is smoother from one line to the next, each time with other random shifts. That changes the given tables of Seebeck coefficients and conductivities by 2% or less, with a coefficient's size taken as at least 86 μV/K and at most 500.", "The undoped values hang on the gap, and the coefficient above all on the assumption that electrons and holes have the same relaxation time. At 600 and 900 K they hold only for a perfect crystal, since a real one's defects can outnumber so few carriers. At 300 K so few carriers cross the gap that they aren't given.", "A null Seebeck coefficient at one doping is where the Fermi level would lie over 0.5 eV beyond the gap, which wasn't calculated."]}, "run_times": {"this_property": ["r²SCAN single point, 2 runs (10 atoms): 5 s (25 k-points) and 25 s (128 k-points) on 4 vCPUs.", "r²SCAN single point with band energies (10 atoms, 25 k-points, bands at 35 k-points): 5 s on 16 vCPUs (AMD EPYC).", "r²SCAN single point with band energies (10 atoms, 25 k-points, bands at 7 k-points): 12 s on 4 vCPUs (Intel Xeon 6975P-C).", "r²SCAN+SOC single point with band energies, 5 runs (10 atoms, 25 k-points): from 16 s (bands at 10 k-points) to 4.7 min (bands at 156 k-points) on 16 vCPUs, summing to 6.4 min.", "BoltzTraP2, band interpolation and Boltzmann transport, 3 runs (10 atoms, 26 bands): from 48 s (211 irreducible k-points) to 1.7 min (123 irreducible k-points) on 4 vCPUs (AMD EPYC), summing to 3.6 min.", "Together these used 2.0 vCPU-hours."]}}